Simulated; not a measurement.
{"formula": "TiV3(PO4)6", "space_group": "R3", "property": "Bader charges", "method": {"name": "r²SCAN+U (U = 1.4 eV on Ti and 1 eV on V), with Bader's analysis of the density", "program": "our DFT code", "known_error": "In our tests on over 100 crystals, our DFT code's and VASP's mean charges of an element differed by 0.01 e in the median, and by about 0.3 e at most, in perchlorates, where our DFT code's match a calculation with all the electrons."}, "notes": ["Sites are numbered by element in the order of the structure's list, and are given only where an element's atoms differ by 0.05 e or more.", "A Bader charge is not an oxidation state: in a salt it's usually smaller, and in an alloy it also counts how the atoms share the space.", "Our own script averages the atoms' charges, and gives any maximum of the density on a bond between two like atoms of a non-metal or metalloid to those atoms.", "The remaining notes are on the crystal's structure and ground state.", "r²SCAN+U can choose the wrong magnetic order, or give one to a crystal that really has none.", "A U can give moments to a compound with one d electron that really has none, as it does the metal SrVO₃, and VO₂, whose ions really pair."], "caution": "The crystal's structure or ground state is in some doubt; see the notes after the results.", "values": {"mean_charges_e": {"Ti": 2.53, "V": 2.47, "P": 3.92, "O": -1.39}, "charges_of_unlike_sites_e": {"V1": 2.52, "V2": 2.51, "V3": 2.38, "O1": -1.39, "O2": -1.46, "O3": -1.41, "O4": -1.31, "O5": -1.31, "O6": -1.44, "O7": -1.39, "O8": -1.44}, "mean_basin_volumes_Å3": {"Ti": 6.7, "V": 6.3, "P": 2.8, "O": 15.6}}, "structure": {"cell": {"a": 8.379, "c": 21.439}, "sites": [["Ti", "3a", 0, 0, 0.0004], ["V", "3a", 0, 0, 0.2209], ["V", "3a", 0, 0, 0.4986], ["V", "3a", 0, 0, 0.7181], ["P", "9b", 0.0024, 0.2827, 0.1097], ["P", "9b", 0.0576, 0.673, 0.277], ["O", "9b", -0.0018, 0.8183, 0.5503], ["O", "9b", 0.0604, 0.2107, 0.0544], ["O", "9b", 0.0589, 0.2103, 0.7681], ["O", "9b", 0.0035, 0.8235, 0.2692], ["O", "9b", 0.153, 0.4875, 0.1179], ["O", "9b", 0.1791, 0.7286, 0.6181], ["O", "9b", 0.1541, 0.4816, 0.8363], ["O", "9b", 0.1841, 0.7283, 0.3334]], "relaxed_in": "r²SCAN+U (U = 1.4 eV on Ti and 1 eV on V)", "starting_structure": "a calculated one from the Materials Project"}, "ground_state": {"method": "r²SCAN+U", "program": "our DFT code", "energy_above_hull_meV_per_atom": 29, "magnetic_order": "ferromagnetic", "kind_of_order_is_decided_in_this_method": false}, "notes_on_the_results": {"notes": ["The basins leave out 4% of the cell, where the density is under 0.001 electrons per bohr³.", "The remaining notes are on the crystal's structure and ground state.", "The magnetic order is undecided, since the lowest states are too close to rank with confidence. The spins lie 8.4 Å or more apart and hardly couple, so they would be paramagnetic at all but the lowest temperatures."]}, "run_times": {"this_property": ["Our DFT code, r²SCAN+U single point with Bader charges (34 atoms, 98 k-points, spin-polarised): 70 s on 16 vCPUs (AMD EPYC)."]}}